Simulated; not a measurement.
{"fragment": "PF", "formula": "PF", "face": "Pt(111)", "about": "Part of a network of reactions for the thermal atomic layer deposition of Pt on itself. The slab was cut from the crystal at rev-vdW-DF2's lattice (a = 3.954 Å), and is 6.8 Å thick, with its lowest 50% of atoms held. In rev-vdW-DF2's tests of this slab with Cl, CO and an adatom, a finer k-mesh than the energies' moved an energy of adsorption by up to 0.02 eV (1.5%), a wider cell (where the site was the same) by 0.03 eV (1.7%), and more held layers by 0.04 eV (2.7%), where the percentages are of those energies' mean size.", "method": "Plane-wave PAW DFT. rev-vdW-DF2 made the structures and vibrations, from starts that learned potentials proposed, and r²SCAN+rVV10, optB88-vdW and RPBE are single points on those structures. optB88-vdW is close kin to rev-vdW-DF2, so their agreement shows little, and RPBE has no dispersion, so it binds large fragments too weakly. A star marks what is adsorbed. Each fragment is alone in its cell on a clean face, where a film that grows is crowded and rough. Energies are electronic, with no zero-point energy unless they say so. The slab is Pt76, with its lowest 38 atoms held, in a cell of 1.29 nm² by 22.5 Å, with a dipole correction. Its k-mesh is 2×2 shifted for structures and 3×3 shifted for energies, which are extrapolated from a Gaussian smearing of 0.2 eV. Each energy had a search for lower electronic states. rev-vdW-DF2's also tested for a magnet, and the other methods have spin only where it found one. Free molecules and solids were relaxed in rev-vdW-DF2 too, in cells and meshes of their own, and each method has one cutoff for them and the slab. Atoms count as bonded within 1.22 times the sum of their covalent radii plus 0.1 Å, and hollows of different stacking aren't told apart. Wavenumbers are with the slab held still, so by the reduced mass the stretch of a bond to one of its atoms is too low, by up to about half where that atom is much the lighter.", "search": "The learned potential PET-MAD relaxed 40 starts, which were made by docking it at random sites. It then tried 16 changes to the lowest. Another learned potential relaxed 48 more starts. DFT relaxed 2 of the proposed structures.", "known_errors": ["Against 9 binding energies of H, O and small molecules on Ru, Rh and Ir, derived from measurements, the mean absolute error was 0.33 eV (29% of the mean size) in rev-vdW-DF2, 0.49 (43%) in r²SCAN+rVV10, 0.33 (29%) in optB88-vdW and 0.29 (25%) in RPBE. In rev-vdW-DF2, all of them were too strong. RPBE's error is mostly that of NH₃ and two alkanes, which it binds too weakly or not at all. In rev-vdW-DF2, 7 differences between them of over 0.2 eV (0.61 on average) were 25% off, and 100% had the right sign. So rev-vdW-DF2 missed our pass mark (0.2 eV and 25%, with differences under 50% off and 85% right in sign). Trends between faces are barely tested. No measured case had a halogen, a precursor or a large ligand, or was on Mo or a compound.", "A random 75 early fragments were searched again, about three times as hard and from another seed. In rev-vdW-DF2 that found a state over 0.1 eV lower (3% of a mean formation energy) in 6 of them, by at most 0.8 eV. The larger ones among them had had about 50 to 65 starts on PET-MAD, where later ones have 112."], "formation_energy_eV": {"reaction": "HF(g) + PH3(g) → PF* + 2 H2(g)", "rev-vdW-DF2": -2.75, "r²SCAN+rVV10": -3.18, "optB88-vdW": -2.66, "RPBE": -2.03, "range": "1.15 eV, 43% of their mean size (0.52 eV without RPBE)", "signs": "agree"}, "in_rev-vdW-DF2": {"bonded": "P to 3 Pt", "bonds_to_the_slab_Å": {"P2–Pt(s)": [2.21, 2.21, 2.21]}, "own_bonds_Å": {"F1–P2": 1.58}, "bader_charge_e": 0.47, "bader_charges_e": {"F1": -0.78, "P2": 1.25}, "work_function_eV": {"clean": 5.95, "with_it": 5.89}, "d_band_centre_of_the_bonded_atoms_when_clean_eV": -2.18, "largest_move_of_a_slab_atom_Å": 0.22, "wavenumbers_cm-1": "120 121 278 344 346 838", "poses_and_their_eV_above_it_on_the_structures_mesh": [["P to 3 Pt", 0.0], ["P to 3 Pt", 0.13]], "structure_Å": "F1 0.00 0.00 3.00; P2 0.00 0.00 1.41; Pt(s) 1.78 0.20 0.12; Pt(s) -0.71 -1.65 0.13; Pt(s) -1.07 1.44 0.13"}, "run_times": ["a search for a fragment's poses with the learned potential PET-MAD (78 atoms): 227 s on 16 vCPUs (Intel Xeon).", "relaxations with a learned potential, and not DFT (78 atoms): 6 s on one shared H100.", "rev-vdW-DF2 relaxation of a slab, 3 runs (76 to 78 atoms): 61 to 85 s each on 16 vCPUs (AMD EPYC, Intel Xeon).", "rev-vdW-DF2 single point on a slab, with a search for lower electronic states, 3 runs (76 to 78 atoms): 46 to 644 s each on 16 vCPUs (AMD EPYC, Intel Xeon).", "r²SCAN+rVV10 single point on a slab, with a search for lower electronic states, 2 runs (76 to 78 atoms): 208 to 271 s each on 16 vCPUs (AMD EPYC, Intel Xeon).", "optB88-vdW single point on a slab, with a search for lower electronic states, 2 runs (76 to 78 atoms): 67 to 71 s each on 16 vCPUs (AMD EPYC).", "RPBE single point on a slab, with a search for lower electronic states, 2 runs (76 to 78 atoms): 78 to 103 s each on 16 vCPUs (AMD EPYC, Intel Xeon).", "rev-vdW-DF2 force constants of an adsorbate by finite differences in the DFT code (78 atoms): 617 s on 16 vCPUs (AMD EPYC)."]}